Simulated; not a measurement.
{"film": "amorphous Ga–Zn oxide (Ga:Zn = 1:1)", "defect": "an oxygen vacancy", "method": "Plane-wave PAW DFT in VASP 6.6.1, with the potentials In_d, Ga_d_GW, Zn, O and H, at 450 eV, in a periodic amorphous cell of about 72 metal atoms, made self-consistent at the one k-point (¼, ¼, ¼). Each run begins with a rough one in PBEsol, which in a charged cell gives a BRMIX warning, as it starts from neutral atoms. Every run is a single point at a structure that r²SCAN relaxed in our DFT code, in a cell that a learned potential had quenched. A defect's structure is a minimum from a search about one site. It needn't be the lowest there, nor its charge the stable one. The cell has one defect for about 100 O, and a uniform background cancels any charge. Its O are matched to the perfect film's by the least movement, which also names any vacant site, and a distance from the defect is from the nearest of that site and its H. r²SCAN and LAK are meta-GGAs, and HSE06 is a screened hybrid. A shift is a core electron's binding energy, as XPS sees it, less its element's mean in the perfect cell. An initial-state shift has no hole, and is that of the depth of r²SCAN's 1s level, for the metals too. A shift with the hole comes from the cost in total energy of taking an electron from one atom's O 1s, In 3d, Ga 2p or Zn 2p shell and out of the cell, while the valence electrons relax, without spin, and the atoms and the other core electrons are held. That cost less the 1s level's depth is set against its mean over eight O, or two atoms of that metal, drawn at random from the perfect cell, and the difference is added to the initial-state shift. A defect's cell is aligned with the perfect one on the levels of the half of the atoms that lie furthest from the defect. The atoms described are any hydroxyl's O, the nearest metal to any H on metal and, where electrons are trapped, the nearby metal or pair of metals whose spheres gain most s electrons in r²SCAN. Beside an H, those must also match the metals that hold the electrons in our DFT code. If that leaves no O or no metal, the most changed one is added, which is that within 4 Å whose 1s level the defect moves most, up or down. In, Ga and Zn count as bonded to O within 2.65, 2.35 and 2.5 Å, and to H within 2.45, 2.2 and 2.25, and H to O within 1.3.", "film's_making": "The film is modelled by 8 cubic, periodic and stoichiometric cells of 162 atoms, with no surface and no hydrogen of their own. A learned potential cooled each from a melt, at 10 K/ps from 1,900 to 700 K, at no pressure. r²SCAN relaxed the cells to zero pressure, though a cube keeps a shear stress of about 1 GPa, and aged them: it put a vacancy (neutral, and +2) or a proton at each O, or a hydride beside each metal atom, relaxed, undid that and relaxed again, and kept any form that was over 0.04 eV lower with no O–O or metal–metal bond. A wider search can still find lower ones. A sputtered or ALD film isn't made so, and its structure may differ.", "known_errors": "An initial-state shift can have the wrong sign beside a defect: in our first 450 or so defects, r²SCAN's hole added 0.4 to 1.0 eV at a hydroxyl, and took 0.3 to 1.0 eV from a metal with trapped electrons, 0.2 ± 0.1 from a hydride's metal and 0.1 ± 0.2 from an O beside a vacancy. Beside a charged defect that was alone, with no free carriers, the shifts would be roughly 0.2 eV higher for each positive charge and lower for each negative one, which can be 100% of them, and that isn't added. The few drawn atoms leave the zero of the shifts with a hole unsure by about 0.04 eV, or 8% of a shift of 0.5 eV. In five defects' cells, a cutoff of 600 eV or four k-points moved r²SCAN's shifts by at most 0.01 eV, or 2% of their mean size. Between gases, such shifts were within about 5% of those of PySCF with all electrons, though each metal had only two or three gases. No larger cell was tried, and no second code has repeated a film.", "lab_check": "Against hydroxyls' measured O 1s shifts in eight crystalline hydroxides and oxyhydroxides, r²SCAN's were 14% (0.16 eV) off on average, mostly too small, which passes our bar of 25%. LAK's and HSE06's were 12% off. In amorphous InGaZnO₄, ZnGa₂O₄ and ZnAl₂O₄, seven separations of O 1s from a metal's line, less the same in that metal's own oxide, were 92% (0.23 eV) off in r²SCAN, which misses that bar, though the sources themselves scatter by 0.1 to 0.3 eV. The shifts of metal–metal bonds in GaSe and InSe had the right sign and were 33% too small, but are too few for a test. No shift at a vacancy or a hydride was checked.", "series": "XPS shifts: oxygen vacancies in amorphous Ga–Zn oxide (Ga:Zn = 1:1)", "cell": {"name": "cell 1, site 138", "atoms_with_no_defect": "Ga36 Zn36 O90", "side_Å": 12.61, "film's_density_g/cm³": 5.17}, "charge": "+2", "metals_about_the_vacant_site_in_the_perfect_film": "Ga2Zn2", "atoms_within_4_Å_of_the_defect_or_described_below,_by_their_numbers_in_this_cell,_xyz_in_Å": "the vacant site: 0.00 0.00 0.00; Ga 13: -2.08 0.57 1.30; Zn 65: 0.43 -1.24 2.26; O 123: 1.88 1.93 0.03; O 117: -2.91 0.07 -0.13; O 136: -1.36 -0.56 2.53; Zn 39: 2.91 0.21 0.66; O 74: -1.21 -2.71 -0.59; Zn 63: -0.65 -1.99 -2.24; Ga 23: 1.01 2.48 -1.48; O 99: 2.00 -0.14 2.41; O 100: -1.49 2.21 1.65; O 87: -0.79 2.58 -1.62; O 135: 1.01 -2.93 1.56; O 98: 3.34 -0.45 -1.30; O 114: -1.15 -0.57 -3.38; O 126: 1.17 1.50 -3.16; Zn 70: -1.73 3.28 -0.07", "atoms": [{"line": "O 1s of atom 136", "is": "the most changed O within 4 Å", "neighbours_(and_how_many_O_each_metal_has)": "Ga at 1.82 Å (3 O), Ga at 1.89 Å (4 O), Zn at 1.93 Å (3 O)", "from_the_defect_Å": 2.92, "in_the_perfect_film": "Ga at 1.84 Å (4 O), Ga at 1.85 Å (4 O), Zn at 1.98 Å (4 O)", "moved_from_there_Å": 0.11, "initial-state_shift_in_r²SCAN_eV": 0.95, "of_which_the_change_from_the_perfect_film_eV": 0.58, "shift_with_the_hole_eV": {"r²SCAN": 1.1, "LAK": 1.1, "HSE06": 1.18}}, {"line": "Zn 2p of atom 63", "is": "the most changed metal within 4 Å", "neighbours": "O at 1.88, 1.89 and 1.96 Å; nearest metal Ga at 2.89 Å", "from_the_defect_Å": 3.06, "in_the_perfect_film": "O at 1.92, 1.96, 2.00 and 2.16 Å; nearest metal Ga at 2.84 Å", "moved_from_there_Å": 1.41, "initial-state_shift_in_r²SCAN_eV": 1.25, "of_which_the_change_from_the_perfect_film_eV": 0.95, "shift_with_the_hole_eV": {"r²SCAN": 1.19, "LAK": 1.19, "HSE06": 1.28}}], "other_atoms_within_4_Å": {"columns": "the atom (and its neighbours), its distance from the defect in Å, its initial-state shift in r²SCAN, and the change in that from the perfect film, in eV", "rows": ["Ga 13 (3 O, was 4 O) 2.52 0.68 0.65", "Zn 65 (3 O, was 4 O) 2.62 1.10 0.71", "O 123 (Ga2Zn) 2.69 0.26 0.32", "O 117 (Ga2, was Ga2Zn) 2.91 -0.25 -0.03", "Zn 39 (5 O) 2.99 0.18 0.23", "O 74 (GaZn2) 3.03 0.35 0.57", "Ga 23 (4 O) 3.06 0.25 0.23", "O 99 (Zn4) 3.13 0.38 0.27", "O 100 (Ga2Zn) 3.14 0.34 0.29", "O 87 (GaZn2) 3.14 -0.43 -0.06", "O 135 (GaZn3) 3.47 0.52 0.16", "O 98 (Ga2Zn2) 3.61 0.31 0.21", "O 114 (Ga2Zn) 3.62 0.82 0.43", "O 126 (Ga3Zn, was Ga2Zn) 3.69 0.54 0.46", "Zn 70 (4 O) 3.71 -0.79 -0.05"]}, "initial-state_shifts_in_r²SCAN_of_the_cell's_89_O": {"mean_change_from_the_perfect_film_of_the_11_within_4_Å_eV": 0.29, "greatest_eV": {"here": 0.95, "at_the_same_sites_in_the_perfect_film": 0.8}, "number_over_+0.8_eV": {"here": 3, "at_the_same_sites_in_the_perfect_film": 1}}, "rough_addition_to_the_shifts_beside_the_defect_if_it_were_alone,_with_no_background_or_free_carriers,_as_a_point_charge_in_the_film's_calculated_static_permittivity_eV": 0.49, "mean_seconds_for_one_hole_on_16_vCPUs,_with_the_last_two_starting_from_r²SCAN's_orbitals": {"the start in PBEsol": 238, "r²SCAN": 276, "LAK": 282, "HSE06": 2428}, "run_times": ["r²SCAN ground state, with core levels and field gradients, in VASP, 2 runs (161 to 162 atoms): 490 to 800 s each on 16 vCPUs (AMD EPYC).", "single points with a core hole in r²SCAN, then LAK, then HSE06, in VASP, 2 runs (161 atoms): 2,801 to 3,651 s each on 16 vCPUs (AMD EPYC, Intel Xeon).", "LAK ground state, with core levels and field gradients, in VASP (161 atoms): 599 s on 16 vCPUs (AMD EPYC).", "HSE06 ground state, with core levels and field gradients, in VASP (161 atoms): 2,574 s on 16 vCPUs (Intel Xeon)."]}